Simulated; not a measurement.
{"formula": "ScZrCu2", "space_group": "Cmcm", "property": "plasma frequency and Fermi velocity", "method": {"name": "r²SCAN", "program": "The DFT code and BoltzTraP2 26.3.1", "known_error": "In our tests on 28 metals, its plasma frequencies missed the measured ones by 13% in the median and were mostly too high, most of all in the magnets Fe and FeSn, at 1.7 and 2.6 times the measured."}, "notes": ["BoltzTraP2 interpolated the bands from 1770 irreducible k-points. The sums over the Fermi surface are at 300 K, without spin–orbit coupling. The plasma frequency is Drude's, unscreened. All electrons are taken to have one mean free path λ, which isn't calculated. Correlations that make electrons heavier are left out.", "These are the figures of the magnetic order that is given, and can change much with that order."], "caution": "The crystal's structure or ground state is in some doubt; see the notes after the results.", "structure": {"cell": {"a": 3.196, "b": 20.103, "c": 4.29}, "sites": [["Sc", "4c", 0, 0.0541, 0.25], ["Zr", "4c", 0, 0.8037, 0.25], ["Cu", "4c", 0, 0.4181, 0.25], ["Cu", "4c", 0, 0.6612, 0.25]], "relaxed_in": "r²SCAN", "starting_structure": "a calculated one from the Alexandria database"}, "values": {"plasma_frequency_eV": 2.68, "rms_fermi_velocity_1e5_m_per_s": 2.92, "resistivity_times_mean_free_path_1e-16_ohm_m2": 22.2, "lowest_plasma_frequency_eV": 1.62, "highest_plasma_frequency_eV": 3.55, "resistivity_times_mean_free_path_along_best_axis_1e-16_ohm_m2": 14.4, "resistivity_times_mean_free_path_along_worst_axis_1e-16_ohm_m2": 49.7, "spin_polarisation_of_current_percent": 9}, "ground_state": {"method": "r²SCAN", "program": "dft", "energy_above_hull_meV_per_atom": 35, "magnetic_order": "ferromagnetic", "kind_of_order_is_decided_in_this_method": false}, "notes_on_the_results": {"notes": ["The plasma frequency is 3.55 eV along a, 2.51 along c and 1.62 along b, with a root mean square of 2.68.", "The resistivity times λ is 14.4 × 10⁻¹⁶ Ω m² along a, 21.9 along c and 49.7 along b, with a harmonic mean of 22.2.", "The mean plasma frequency is 1.98 eV for the majority spin and 1.81 eV for the minority spin, which add in squares. In these sums the two spins have 0.32 and 0.23 states per eV and atom, with root-mean-square velocities of 2.83 and 3.04 × 10⁵ m/s. With one relaxation time, the current's spin polarisation is 9%, in favour of the majority spin.", "The remaining notes are on the crystal's structure and ground state.", "The magnetic order is undecided, since the lowest states are too close to rank with confidence. DFT often gives a metal weak moments that the real one lacks, so this one's may not be real."]}, "run_times": {"this_property": ["r²SCAN single point with band energies, 10 runs (8 atoms, 720 k-points, spin-polarised): from 15 s (bands at 112 k-points) to 74 s (bands at 590 k-points) on 16 vCPUs, summing to 7.6 min.", "BoltzTraP2, band interpolation and Boltzmann transport, 4 runs (8 atoms): from 4 s (15 bands, 112 irreducible k-points) to 26 s (15 bands, 1,770 irreducible k-points) on 4 vCPUs (AMD EPYC), summing to 42 s.", "Together these used 2.1 vCPU-hours."]}}